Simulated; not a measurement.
{"material": "amorphous SiO₂/largely crystalline HfO₂ with an oxide layer of 50% Na and 50% Tc, at 10.9×10¹⁴ cations/cm²", "family": "thinner and thicker dipole layers between amorphous silica and largely crystalline hafnia", "design": {"dopant": "Na", "codopant": "Tc", "share": 50, "cations": 12}, "added_cations_1e14_per_cm2": {"Na": 5.44, "Tc": 5.44}, "method": "Learned potentials made this structure. NEP89 quenched the two films, and PET-MAD relaxed them, and then, with every mass set to 25 u, melted the middle of the stack at 5000 K, held it at 3200 K for 4.5 ps, cooled it to 1400 K in 9 ps and then to 100 K, and relaxed it. r²SCAN at 500 eV (PAW, Γ point, dipole correction) then relaxed it for up to 12 steps, towards 0.12 eV/Å. Atoms tagged 0 stayed where the potentials put them, and those tagged 2 moved as one body. The undoped stacks' and crystalline oxides' values were calculated beforehand in the DFT code, with the same PAW files. A threshold shift is the vacuum step of a blank, which is the same stack with a layer of HfO₂, less this stack's. In trials with Tc alone, at eight cations a cell, no chain of bonds joined the silica to the hafnia in 8 of 11 cells. The shift of such a cell is that of two separate faces with the oxide between them, and not of a bonded gate stack. The blank's layer has as many cations as this one. What HSE06 adds to the blank is taken from a blank with eight. No cell was tested for whether bonds still join the silica to the hafnia.", "check_against_measurements": "At this dose the method failed its check. With La, Al and Y, mean shifts from the blank were 0.37 V off, where predicting no shift gives 0.29, though the three came out in the measured order. From the stack with no layer, which wasn't the check's zero, they were 0.20 V off. The measured values were interpolated or scaled from other doses, and the other elements and quantities are unchecked at this one. No measured shift was compared for Na. No measured shift was compared for Tc.", "limits": "There is no silicon channel, gate metal or fixed charge, and the layer was put at the interface by hand. The potentials have no explicit long-range electrostatics. PET-MAD's energies favour large dipoles more than r²SCAN's do, so it probably exaggerates differences between layers. The slab's free faces can set its gap. The melt's height is fixed by an assumed volume for each oxide, which the added thickness mostly repeats.", "note": "This is one small glass. Its step scatters from glass to glass by 0.6 to 1.2 V, depending on the layer, so only the mean of many is a prediction. A state's shares are as the DFT code divides it among the atoms, and another division would give other shares.", "zero_of_the_shifts": "The blank only adds HfO₂ to HfO₂, which should shift nothing, yet its vacuum step lies 0.41 ± 0.05 V from that of the stack with no layer, for an unknown cause. So the zero of these shifts is unsure by about that much, and those from the blank were mostly more negative than the measured ones.", "left_out_of_the_mean_because": "the gap was under 0.2 eV", "r2SCAN": {"vacuum_step_hafnia_less_silica_eV": 2.085, "slab_gap_eV": 0.034, "highest_filled_state_shares": {"Si": 0.0, "O": 0.96, "Hf": 0.04, "Tc": 0.0, "Na": 0.0}, "lowest_empty_state_shares": {"Si": 0.01, "O": 0.49, "Hf": 0.0, "Tc": 0.5, "Na": 0.0}, "threshold_shift_V": -3.69, "largest_force_left_eV_per_angstrom": 0.642, "dopants": {"Na": {"effective_coordination_number": 4.47, "oxygen_bond_angstrom": 2.412, "share_of_its_oxygens_on_Si": 0.36, "share_of_its_oxygens_on_Hf": 0.32}, "Tc": {"effective_coordination_number": 3.95, "oxygen_bond_angstrom": 1.722, "share_of_its_oxygens_on_Si": 0.08, "share_of_its_oxygens_on_Hf": 0.21}}, "Si_O_Si_bridges": 46, "oxygens_on_one_Si": 4, "O_O_bonds": 0}, "structure_from_the_learned_potentials": {"cell_angstrom": [10.5, 10.5, 32.0], "elements": "Si Si Si O Si O Si O O O O Si Si Si Si O O Si O Si Si O O Si O Si O O Si O O Si O Si O Si Si O Si Si Si O O O O O O O O Si O O O O Si O O O O O O O O O O O O O O O O O O Hf Hf O O O O O O O O O Hf O O O O O O O O Hf O O O Hf O Hf O O Hf O Hf Hf Hf O O O Hf O O Hf Hf O O Hf O O Hf Hf O O O Hf Hf O O Hf Hf O Hf O O O O Hf Hf O O Hf O O Tc O O O Na O O O Na O Na O O Tc O O O Tc O O O Na O O O O O Na Na Tc O Tc O O O Tc", "tags": "101111000111011101011101101001101000010001110000010101001001000001010111211112112111222122212111221211221122222222112222112121111211212112121221111111111111111111111111111111111111", "positions_angstrom": [[3.079, 6.246, 11.321], [4.583, 10.281, 6.13], [5.688, 7.108, 11.283], [0.677, 0.852, 11.354], [10.192, 8.767, 12.139], [8.298, 3.85, 10.091], [7.96, 3.932, 8.516], [3.571, 0.845, 5.373], [2.392, 4.998, 7.635], [8.779, 0.083, 17.87], [5.911, 6.947, 9.687], [8.537, 6.403, 11.884], [2.43, 1.911, 5.89], [3.602, 8.9, 12.392], [1.834, 9.224, 14.534], [2.661, 0.677, 9.642], [4.439, 0.126, 7.733], [1.583, 3.637, 12.099], [9.932, 1.533, 7.389], [9.188, 3.647, 11.422], [9.553, 0.838, 11.298], [5.075, 8.533, 11.785], [4.771, 2.489, 8.911], [2.284, 0.948, 11.158], [4.624, 5.944, 11.724], [3.667, 1.329, 8.535], [3.112, 6.184, 9.713], [2.744, 3.464, 5.461], [8.448, 7.494, 6.687], [5.503, 1.583, 19.241], [2.629, 2.525, 11.516], [3.612, 7.319, 6.418], [2.639, 7.737, 11.726], [7.721, 10.218, 5.949], [0.664, 5.128, 5.769], [2.115, 6.365, 8.466], [6.062, 6.389, 8.156], [8.944, 2.163, 12.017], [2.249, 4.91, 6.01], [8.604, 1.15, 8.242], [9.87, 1.815, 5.785], [2.197, 5.115, 12.033], [0.019, 8.481, 10.527], [8.83, 6.566, 10.287], [9.361, 3.34, 5.448], [0.924, 1.578, 5.32], [7.606, 2.42, 8.058], [9.434, 7.773, 7.965], [8.337, 8.736, 5.647], [9.962, 7.374, 9.447], [4.711, 6.505, 7.296], [3.324, 8.778, 13.981], [7.852, 10.403, 7.562], [9.112, 9.993, 12.065], [9.651, 4.77, 6.191], [9.295, 4.494, 7.764], [0.655, 6.337, 9.121], [6.132, 10.405, 5.604], [3.072, 6.178, 5.361], [8.844, 4.891, 12.388], [4.128, 8.732, 5.831], [7.008, 7.414, 7.381], [8.808, 6.131, 5.857], [6.715, 4.896, 8.146], [2.352, 7.602, 7.427], [1.291, 8.47, 15.777], [8.712, 0.802, 5.206], [3.122, 10.393, 12.008], [2.51, 1.845, 7.517], [9.068, 0.86, 9.752], [7.018, 6.817, 12.13], [0.296, 3.69, 11.055], [8.603, 1.677, 26.721], [3.01, 6.92, 22.606], [8.215, 10.402, 22.645], [2.036, 0.374, 14.798], [4.134, 0.336, 20.966], [8.573, 3.428, 24.766], [1.883, 1.667, 22.948], [9.641, 3.381, 21.153], [0.919, 8.663, 26.794], [4.48, 8.754, 23.0], [7.173, 5.136, 22.927], [1.909, 5.155, 22.816], [4.728, 5.165, 25.251], [8.607, 8.67, 26.73], [8.57, 10.417, 24.774], [1.602, 6.944, 21.063], [5.848, 3.419, 24.954], [3.358, 1.67, 26.733], [8.576, 6.928, 24.765], [4.446, 1.679, 23.134], [0.603, 6.922, 24.965], [3.006, 3.409, 22.647], [0.374, 5.047, 19.169], [9.727, 5.151, 23.093], [3.359, 8.661, 26.721], [7.317, 6.919, 26.347], [1.514, 10.441, 21.11], [9.983, 5.174, 25.252], [6.656, 10.402, 21.238], [4.325, 3.426, 21.149], [7.312, 3.423, 26.347], [3.324, 6.899, 24.773], [8.306, 6.858, 22.643], [3.015, 10.459, 22.587], [9.983, 8.668, 25.264], [3.318, 10.422, 24.776], [3.319, 3.41, 24.767], [3.357, 5.156, 26.727], [9.984, 1.671, 25.259], [0.917, 1.672, 26.789], [0.914, 5.171, 26.785], [7.315, 10.421, 26.355], [5.764, 8.505, 21.399], [9.636, 6.874, 21.159], [0.596, 3.421, 24.968], [2.068, 10.417, 26.364], [6.168, 8.666, 26.778], [0.597, 10.418, 24.981], [8.277, 3.415, 22.636], [5.682, 5.125, 21.444], [6.162, 5.17, 26.776], [3.224, 6.229, 17.865], [8.604, 5.178, 26.718], [0.425, 5.175, 21.381], [5.677, 1.726, 21.477], [7.217, 8.599, 22.88], [7.186, 1.68, 22.921], [2.067, 6.913, 26.358], [0.419, 8.664, 21.427], [1.944, 8.682, 22.849], [4.727, 1.67, 25.257], [9.733, 8.676, 23.095], [6.165, 1.676, 26.78], [9.705, 1.671, 23.153], [6.858, 6.818, 21.138], [4.735, 8.665, 25.254], [0.39, 1.657, 21.536], [5.843, 10.42, 24.97], [9.535, 10.496, 21.147], [2.067, 3.417, 26.356], [5.849, 6.915, 24.956], [4.444, 5.129, 23.116], [4.9, 5.842, 17.74], [4.869, 8.952, 19.444], [1.62, 3.33, 21.032], [0.053, 8.736, 19.194], [5.048, 3.512, 10.778], [9.494, 7.408, 12.728], [5.441, 10.369, 17.297], [0.831, 9.137, 13.201], [3.044, 3.421, 19.235], [8.867, 7.945, 17.098], [1.014, 3.174, 8.725], [3.591, 2.453, 14.377], [9.462, 2.859, 17.973], [1.48, 2.087, 15.056], [5.801, 7.221, 17.377], [6.847, 3.414, 21.113], [5.084, 4.695, 16.502], [5.288, 2.093, 14.103], [5.379, 5.087, 19.25], [7.683, 8.643, 19.472], [8.162, 5.231, 18.386], [1.972, 8.181, 17.944], [5.872, 3.111, 12.844], [3.029, 0.332, 18.369], [5.428, 0.49, 13.588], [1.129, 3.267, 13.592], [2.01, 2.774, 16.491], [10.054, 7.104, 15.388], [7.271, 1.84, 17.573], [9.657, 4.555, 18.006], [10.356, 1.774, 15.314], [4.656, 0.068, 18.788], [10.131, 5.083, 16.439], [6.238, 2.278, 15.508], [4.384, 6.861, 21.186], [8.97, 8.991, 18.439]]}, "structure_after_r2SCAN": {"cell_angstrom": [10.5, 10.5, 32.0], "elements": "Si Si Si O Si O Si O O O O Si Si Si Si O O Si O Si Si O O Si O Si O O Si O O Si O Si O Si Si O Si Si Si O O O O O O O O Si O O O O Si O O O O O O O O O O O O O O O O O O Hf Hf O O O O O O O O O Hf O O O O O O O O Hf O O O Hf O Hf O O Hf O Hf Hf Hf O O O Hf O O Hf Hf O O Hf O O Hf Hf O O O Hf Hf O O Hf Hf O Hf O O O O Hf Hf O O Hf O O Tc O O O Na O O O Na O Na O O Tc O O O Tc O O O Na O O O O O Na Na Tc O Tc O O O Tc", "tags": "101111000111011101011101101001101000010001110000010101001001000001010111211112112111222122212111221211221122222222112222112121111211212112121221111111111111111111111111111111111111", "positions_angstrom": [[3.063, 6.214, 11.308], [4.583, 10.281, 6.13], [5.652, 7.079, 11.284], [0.649, 0.795, 11.316], [10.147, 8.71, 12.119], [8.257, 3.814, 10.085], [7.96, 3.932, 8.516], [3.571, 0.845, 5.373], [2.392, 4.998, 7.635], [7.786, 0.145, 17.159], [5.884, 6.955, 9.673], [8.508, 6.338, 11.858], [2.43, 1.911, 5.89], [3.549, 8.859, 12.412], [1.728, 9.053, 14.554], [2.662, 0.644, 9.611], [4.439, 0.126, 7.733], [1.526, 3.594, 12.036], [9.932, 1.533, 7.389], [9.168, 3.597, 11.402], [9.525, 0.788, 11.294], [5.026, 8.489, 11.801], [4.771, 2.489, 8.911], [2.253, 0.897, 11.128], [4.603, 5.898, 11.699], [3.667, 1.329, 8.535], [3.114, 6.203, 9.694], [2.744, 3.464, 5.461], [8.448, 7.494, 6.687], [4.308, 1.449, 18.444], [2.579, 2.486, 11.445], [3.612, 7.319, 6.418], [2.607, 7.693, 11.712], [7.721, 10.218, 5.949], [0.664, 5.128, 5.769], [2.115, 6.365, 8.466], [6.062, 6.389, 8.156], [8.911, 2.118, 11.987], [2.249, 4.91, 6.01], [8.604, 1.15, 8.242], [9.87, 1.815, 5.785], [2.152, 5.065, 11.936], [-0.007, 8.443, 10.499], [8.819, 6.492, 10.251], [9.361, 3.34, 5.448], [0.924, 1.578, 5.32], [7.606, 2.42, 8.058], [9.434, 7.773, 7.965], [8.337, 8.736, 5.647], [9.946, 7.33, 9.443], [4.711, 6.505, 7.296], [3.239, 8.731, 13.976], [7.852, 10.403, 7.562], [9.064, 9.933, 12.019], [9.651, 4.77, 6.191], [9.295, 4.494, 7.764], [0.645, 6.307, 9.084], [6.132, 10.405, 5.604], [3.072, 6.178, 5.361], [8.803, 4.83, 12.362], [4.128, 8.732, 5.831], [7.008, 7.414, 7.381], [8.808, 6.131, 5.857], [6.715, 4.896, 8.146], [2.352, 7.602, 7.427], [1.175, 8.153, 15.682], [8.712, 0.802, 5.206], [3.096, 10.353, 11.976], [2.51, 1.845, 7.517], [9.055, 0.831, 9.737], [6.996, 6.765, 12.082], [0.253, 3.645, 10.96], [7.331, 1.626, 25.856], [1.802, 6.867, 21.744], [7.025, 10.354, 21.775], [1.737, 0.181, 14.924], [3.102, -0.052, 20.244], [7.301, 3.377, 23.901], [0.658, 1.631, 22.082], [8.409, 3.325, 20.23], [-0.353, 8.612, 25.929], [3.207, 8.624, 22.192], [5.93, 5.081, 22.004], [0.665, 5.124, 21.971], [3.456, 5.114, 24.385], [7.335, 8.619, 25.865], [7.298, 10.366, 23.909], [0.412, 6.902, 20.165], [4.576, 3.368, 24.089], [2.086, 1.619, 25.868], [7.304, 6.877, 23.9], [3.182, 1.624, 22.247], [-0.669, 6.871, 24.1], [1.792, 3.374, 21.788], [-0.71, 5.127, 18.294], [8.462, 5.08, 22.211], [2.087, 8.61, 25.856], [6.045, 6.868, 25.482], [0.354, 10.403, 20.26], [8.711, 5.123, 24.387], [5.592, 10.365, 20.279], [3.132, 3.369, 20.277], [6.04, 3.372, 25.482], [2.052, 6.848, 23.908], [7.038, 6.852, 21.766], [1.77, 10.373, 21.768], [8.711, 8.618, 24.398], [2.046, 10.371, 23.911], [2.047, 3.359, 23.902], [2.085, 5.106, 25.862], [8.712, 1.62, 24.394], [-0.355, 1.621, 25.924], [-0.358, 5.12, 25.92], [6.043, 10.37, 25.49], [4.481, 8.571, 20.576], [8.429, 6.848, 20.323], [-0.676, 3.37, 24.103], [0.796, 10.366, 25.499], [4.896, 8.616, 25.913], [-0.675, 10.368, 24.116], [7.059, 3.358, 21.758], [4.486, 5.101, 20.56], [4.89, 5.119, 25.911], [2.14, 5.625, 16.977], [7.332, 5.127, 25.852], [-0.8, 5.142, 20.558], [4.459, 1.627, 20.649], [5.933, 8.599, 22.029], [5.936, 1.62, 22.067], [0.795, 6.862, 25.492], [-0.808, 8.634, 20.578], [0.678, 8.612, 22.004], [3.455, 1.62, 24.391], [8.454, 8.647, 22.219], [4.893, 1.625, 25.914], [8.462, 1.636, 22.258], [5.606, 6.848, 20.263], [3.463, 8.614, 24.389], [-0.792, 1.615, 20.671], [4.571, 10.369, 24.105], [8.377, 10.446, 20.275], [0.795, 3.366, 25.49], [4.577, 6.864, 24.091], [3.207, 5.108, 22.214], [3.865, 5.535, 16.788], [3.881, 8.838, 18.426], [0.403, 3.321, 20.187], [-0.952, 8.682, 18.353], [5.018, 3.304, 10.947], [9.474, 7.337, 12.672], [4.044, 10.456, 16.268], [0.8, 9.074, 13.14], [1.819, 3.636, 18.452], [8.255, 8.171, 15.924], [1.037, 3.184, 8.768], [3.164, 2.198, 14.33], [9.03, 2.591, 17.336], [1.204, 1.897, 14.873], [4.528, 7.028, 16.372], [5.658, 3.309, 20.202], [4.216, 4.428, 15.537], [4.953, 2.018, 14.303], [4.466, 4.938, 18.314], [6.757, 8.345, 18.242], [7.185, 4.641, 17.265], [1.402, 7.653, 18.05], [5.566, 3.102, 13.122], [1.832, 0.168, 17.752], [5.289, 0.489, 13.699], [0.977, 3.237, 13.476], [1.325, 2.62, 16.366], [9.947, 6.881, 15.246], [6.677, 2.161, 18.166], [8.837, 4.275, 17.102], [10.059, 1.554, 14.687], [3.507, -0.034, 17.88], [9.388, 4.722, 15.536], [5.788, 2.198, 15.752], [3.13, 6.827, 20.238], [8.073, 8.989, 17.426]]}, "run_times": ["melt and quench of 2 cells with the learned potential PET-MAD, 64 runs (180 atoms): 3,535 to 6,091 s each on 4 vCPUs (AMD EPYC).", "r²SCAN relaxation, 128 runs (180 atoms): 208 to 1,401 s each on 16 vCPUs (AMD EPYC, Intel Xeon).", "HSE06 single point (180 atoms): 2,008 s on 16 vCPUs (AMD EPYC)."]}